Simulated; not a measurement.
{"formula": "Ca3C3Br2", "space_group": "Cmcm", "property": "effective masses", "method": {"name": "r²SCAN without spin–orbit coupling or phonons, as the bare bands' conductivity masses, averaged over each edge's carriers at 300 K", "program": "The DFT code and BoltzTraP2 26.3.1", "known_error": "In our tests against HSE06 with spin–orbit coupling, r²SCAN's mean masses were 8% off for the electrons of 12 semiconductors and 13% off for the holes of nine, which were mostly too light."}, "notes": ["A carrier's mass is the harmonic mean over directions.", "The distance to the next band is the least at one k-point, among the states within 0.1 eV of the edge.", "Coordinates of k are in the reciprocal axes of the conventional cell.", "The remaining notes are on the crystal's structure and ground state.", "The gap in r²SCAN is typically 20 to 30% too narrow, by our tests."], "structure": {"cell": {"a": 3.912, "b": 13.906, "c": 11.723}, "sites": [["Ca", "4c", 0, 0.1268, 0.25], ["Ca", "8f", 0, 0.3387, 0.0594], ["C", "4c", 0, 0.7424, 0.25], ["C", "8f", 0, 0.2665, 0.637], ["Br", "4a", 0, 0, 0], ["Br", "4c", 0, 0.4698, 0.25]], "relaxed_in": "r²SCAN", "starting_structure": "a calculated one, made by putting other elements into a structure from the Materials Project or the Crystallography Open Database and relaxing it with the learned potential PET-OMat"}, "values": {"electron_mass_mₑ": 0.64, "electron_masses_by_direction_mₑ": {"along c": 0.4, "along b": 0.69, "along a": 1.3}, "electron_density_of_states_mass_mₑ": 0.74, "effective_density_of_conduction_states_at_300_K_per_cm3": 1.6e+19, "conduction_bottom_at": "zone-boundary point k = (0, 1, 0)", "distance_to_the_next_conduction_band_eV": 0.56, "hole_mass_mₑ": 1.9, "hole_masses_by_direction_mₑ": {"along a": 0.76, "along c": 5.4, "along b": 9.1}, "hole_density_of_states_mass_mₑ": 2.6, "effective_density_of_valence_states_at_300_K_per_cm3": 1e+20, "valence_top_at": "Γ", "distance_to_the_next_valence_band_eV": 0.0}, "ground_state": {"method": "r²SCAN", "program": "dft", "energy_above_hull_meV_per_atom": 0, "magnetic_order": "none"}, "run_times": {"this_property": ["r²SCAN single point with band energies, 5 runs (16 atoms, 40 k-points): from 8 s (bands at 48 k-points) to 17 s (bands at 320 k-points) on 16 vCPUs (AMD EPYC), summing to 62 s.", "BoltzTraP2, band interpolation and Boltzmann transport (16 atoms, 6 bands, 514 irreducible k-points): 5 s on 4 vCPUs (AMD EPYC).", "Together these used 17 vCPU-minutes."]}}